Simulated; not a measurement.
{"formula": "Sr4MnFe3O12", "space_group": "Im-3m", "property": "relaxed structure and formation energy", "method": {"name": "r²SCAN+U (U = 1.7 eV on Mn and 2.5 eV on Fe)", "program": "dft", "known_error": "On oxides and halides with a U in our tests, it missed measured formation enthalpies by 0.03 eV per atom and volumes by 1% on average. Its competing phases and elements may have used any of our builds. Put on one zero, their energies agreed within 0.13 meV per atom in nine of ten, but about one magnetic run in fifty ended in another state."}, "notes": ["A learned potential took the relaxation's first steps, and DFT finished it. No distortion of lower symmetry was looked for, except any that an order of spins or orbitals brings, so the crystal may be unstable against one.", "The hull is built from a list of measured and predicted phases of these elements, in the same method. Most of those were relaxed by a learned potential and then loosely by DFT, which in a few left the potential's cell as it was.", "The energies of the metals with a U, and of O₂, F₂ and Cl₂, each have a shift that is fitted to measured formation enthalpies.", "The states at the Fermi level are averaged over about 0.1 eV.", "A label such as O1 counts that element's sites, in the structure's order.", "The formation energy is relative to fcc Sr (ferromagnetic in r²SCAN, unlike the real metal; the moments lower that metal by about 8 meV per Sr atom), Mn's fitted energy, Fe's fitted energy and O₂'s fitted energy.", "Our list of phases has no other structure of this formula, so none was compared.", "r²SCAN+U can choose the wrong magnetic order, or give one to a crystal that really has none."], "caution": "Some of these results are doubtful; see the notes after them.", "values": {"formation_energy_eV_per_atom": -2.302, "energy_above_hull_meV_per_atom": 13, "band_gap_eV": 0.0, "states_at_fermi_level_per_eV_per_atom": 0.16, "unenhanced_sommerfeld_coefficient_mJ_per_K2_per_mol_of_atoms": 0.37, "density_g_per_cm3": 5.59, "volume_Å3_per_atom": 11.36, "magnetic_order": "ferromagnetic", "kind_of_order_is_decided_in_this_method": true, "net_moment_μB_per_formula_unit": 15.05, "dimensions_of_bonding": 3, "is_polar": false, "nearest_neighbours_Å": {"Fe–O": 1.92, "Mn–O": 1.92, "Sr–O": 2.72}, "neighbours": {"Sr": "12 O at 2.72 Å [SrO₁₂ cuboctahedron]", "Mn": "6 O at 1.92 Å [MnO₆ octahedron]", "Fe": "6 O (4 at 1.92 and 2 at 1.93 Å) [FeO₆ octahedron]", "O1": "2 Fe at 1.92 Å (180° apart) and 4 Sr at 2.72 Å", "O2": "1 Mn at 1.92 Å, 1 Fe at 1.93 Å (Mn–O–Fe 180°) and 4 Sr at 2.72 Å"}, "shortest_distances_of_other_pairs_Å": {"Sr–Mn": 3.33, "Sr–Fe": 3.33, "Sr–Sr": 3.84, "Mn–Fe": 3.84, "Fe–Fe": 3.84}, "lowest_mixture_of_other_formulas": [{"formula": "SrFeO3", "space_group": "Pm-3m", "share_of_atoms": 0.75, "formation_energy_eV_per_atom": -2.236, "structure_is_from": "the Materials Project"}, {"formula": "SrMnO3", "space_group": "C222_1", "share_of_atoms": 0.25, "formation_energy_eV_per_atom": -2.551, "structure_is_from": "the Materials Project"}], "energy_above_that_mixture_meV_per_atom": 13}, "structure": {"cell": {"a": 7.687}, "sites": [["Sr", "8c", 0.25, 0.25, 0.25], ["Mn", "2a", 0, 0, 0], ["Fe", "6b", 0, 0.5, 0.5], ["O", "12d", 0.25, 0, 0.5], ["O", "12e", 0.2494, 0, 0]], "relaxed_in": "r²SCAN+U (U = 1.7 eV on Mn and 2.5 eV on Fe)", "before_relaxation": {"source": "a calculated one from the Alexandria database", "space_group": "Im-3m", "cell": {"a": 7.83}, "sites": [["Sr", "8c", 0.25, 0.25, 0.25], ["Mn", "2a", 0, 0, 0], ["Fe", "6b", 0, 0.5, 0.5], ["O", "12d", 0.25, 0, 0.5], ["O", "12e", 0.2474, 0, 0]]}}, "notes_on_the_results": {"notes": ["Through its 12 O, Sr shares faces with 6 Sr, 2 Mn and 6 Fe, and corners with 12 Sr. Through its 6 O, Mn shares faces with 8 Sr, and corners with 6 Fe. Through its 6 O, Fe shares faces with 8 Sr, and corners with 2 Mn and 4 Fe (Fe–O–Fe 180°).", "Occupations of the d shells' natural orbitals, out of 1 for each spin, with U = 2.5 eV on Fe and 1.7 eV on Mn: Mn, majority 0.99 × 3, 0.56 × 2 and minority 0.25 × 2, 0.13 × 3; Fe, majority 1.00 × 3, 0.88, 0.86 and minority 0.29 × 2, 0.17 × 3.", "The electrons with a U may settle in several states, and this is the lowest that a search found in this cell.", "The crystal comes out as a metal with its U, which suits insulators: a U favours moments, and an order of charges or orbitals that would open a gap can be missed."]}, "run_times": {"relaxation_and_ground_state": ["The learned potential PET-OMat, first guess at the structure, which DFT may not use (20 atoms): 7 s on 4 vCPUs (AMD EPYC).", "r²SCAN+U single point, 20 runs (20 atoms, spin-polarised): from 8 s (3×3×3 k-mesh, light settings) to 31 s (4×4×4 k-mesh) on 4 vCPUs (AMD EPYC), summing to 5.4 min.", "r²SCAN+U single point, 10 runs (spin-polarised): from 9 s (40 atoms, 54 k-points, light settings) to 73 s (80 atoms, 100 k-points) on 16 vCPUs, summing to 4.4 min.", "r²SCAN+U search for the lowest filling of the orbitals, 2 runs (20 atoms, 3×3×3 k-mesh, spin-polarised, light settings): 11 to 21 s each on 4 vCPUs (AMD EPYC).", "r²SCAN+U relaxation, 4 runs (spin-polarised): from 14 s (20 atoms, 6×6×6 k-mesh, 5 steps) to 2.1 min (80 atoms, 75 k-points, 8 steps) on 16 vCPUs, summing to 3.2 min.", "r²SCAN+U single point (20 atoms, 5×5×5 k-mesh, light settings): 12 s on 4 vCPUs (AMD EPYC).", "r²SCAN+U single point with band energies, 2 runs (20 atoms, 8×8×8 k-mesh, spin-polarised): 13 s (bands at 4 k-points) and 20 s (bands at 50 k-points) on 16 vCPUs (AMD EPYC).", "Together these used 2.6 vCPU-hours."]}}